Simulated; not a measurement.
{"formula": "Ba2Au3Sn", "space_group": "Imm2", "property": "Mössbauer parameters", "of": {"nucleus": "197Au"}, "method": {"name": "r²SCAN", "program": "dft", "known_error": "Those of linear gold(I) were 11 to 38% too small, and those of square-planar gold(III) up to 1.9 mm/s off, most of all where the measured one is near zero."}, "notes": ["Spin–orbit coupling is left out, which can move the gradients at and beside Au and Sn. In our tests it moved some heavy elements' by next to nothing, and Bi's in Bi₂Se₃ by over half.", "Where the asymmetry is near 1, the signs and Vzz's axis say little.", "The line was fitted to shifts from −1.47 to +2.45 mm/s, so one outside that range may be further off."], "values": {"sites": {"Au1": {"isomer_shift_mm_per_s": null, "quadrupole_splitting_mm_per_s": 4.04, "Vzz_1e21_V_per_m2": 34.0, "asymmetry": 0.87, "Vzz_axis": "along b"}, "Au2": {"isomer_shift_mm_per_s": null, "quadrupole_splitting_mm_per_s": 3.31, "Vzz_1e21_V_per_m2": 31.1, "asymmetry": 0.1, "Vzz_axis": "along a"}, "Au3": {"isomer_shift_mm_per_s": null, "quadrupole_splitting_mm_per_s": 3.77, "Vzz_1e21_V_per_m2": 33.6, "asymmetry": 0.59, "Vzz_axis": "along a"}}}, "structure": {"cell": {"a": 4.722, "b": 4.663, "c": 16.603}, "sites": [["Ba", "2a", 0, 0, 0], ["Ba", "2b", 0, 0.5, 0.2372], ["Au", "2a", 0, 0, 0.4075], ["Au", "2a", 0, 0, 0.5751], ["Au", "2b", 0, 0.5, 0.6666], ["Sn", "2b", 0, 0.5, 0.8338]], "relaxed_in": "r²SCAN", "starting_structure": "a calculated one from the Alexandria database"}, "ground_state": {"method": "r²SCAN", "program": "dft", "energy_above_hull_meV_per_atom": 53, "magnetic_order": "none"}, "notes_on_the_results": {"notes": ["The parameters are for atoms at rest. Velocities are for the γ ray of 77.3 keV. The splitting has the sign of eQVzz, for the ground level's tabulated quadrupole moment Q of +547 mb (Stone, IAEA, INDC(NDS)-0833, 2021). A site's number counts its element's sites in the structure's order.", "At Au1 the isomer shift comes out as +4.35 mm/s.", "At Au2 the isomer shift comes out as +4.99 mm/s.", "At Au3 the isomer shift comes out as +5.02 mm/s.", "By Löwdin's projections in the DFT code, Au1's d orbitals hold 9.69 electrons, and dxy + dx²−y² − (dxz + dyz)/2 − dz² is −0.05, with z along the axis of Vzz; Au2's d orbitals hold 9.75 electrons, and dxy + dx²−y² − (dxz + dyz)/2 − dz² is −0.01, with z along the axis of Vzz; Au3's d orbitals hold 9.72 electrons, and dxy + dx²−y² − (dxz + dyz)/2 − dz² is −0.01, with z along the axis of Vzz. These counts move charge from anions to cations, so they compare only between sites with like neighbours, and to about 0.03 electron. A positive imbalance makes Vzz more positive, but uneven p orbitals, which aren't counted, often outweigh it.", "The isomer shift is against a source in Pt, from the density at the nucleus by a straight line that is fitted to the measured shifts of 12 sites. It misses those by nearly a fifth of their range, so the shift isn't given as a value.", "The remaining notes are on the crystal's structure and ground state.", "Another structure of this formula, one from Alexandria in space group Pmm2, lies 12 meV per atom below the crystal."]}, "run_times": {"this_property": ["r²SCAN single point with electric field gradients (6 atoms, 2,352 k-points): 2.6 min on 4 vCPUs (Intel Xeon).", "r²SCAN single point with electric field gradients on a coarser k-mesh as a check (6 atoms, 1,125 k-points): 80 s on 4 vCPUs (Intel Xeon).", "r²SCAN single point (6 atoms, 512 k-points): 49 s on 4 vCPUs (AMD EPYC).", "Together these used 19 vCPU-minutes."]}}